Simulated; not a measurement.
{"material": "amorphous Hf₅₈La₂₃Ta₁₉ oxide", "nominal_atomic_percent": {"Hf": 19.46, "La": 7.72, "O": 66.44, "Ta": 6.38}, "how_its_cells_were_made": "The learned potential PET-MAD-S 1.6 cooled 6 melts of about 99 atoms (starting temperature 4300 to 4500 K) at 95 to 99 K/ps, with its pressure corrected to DFT's, to 45% of their starting temperature, and then to 300 K in a few ps. VASP, in r²SCAN+rVV10 without spin, then relaxed each glass's atoms and volume at 0 K. Springs kept the hot anions from pairing. So fast a quench leaves more disorder than a real glass has, and the composition may really crystallise or unmix.", "cell": "Number 2 of 6. One cell's values scatter about the glass's.", "atoms_in_the_cell": {"Hf": 19, "La": 7, "O": 66, "Ta": 7}, "structure": {"method": "A learned potential's quench, last relaxed in r²SCAN+rVV10 by our DFT code.", "cubic_cell_side_angstrom": 11.006, "positions_angstrom": {"Hf": [[6.42, 5.42, 9.32], [8.62, 0.71, 5.16], [0.9, 0.25, 5.53], [5.04, 7.84, 3.26], [4.24, 4.47, 7.02], [7.62, 3.65, 6.29], [2.46, 5.9, 2.85], [0.75, 3.76, 5.67], [2.35, 9.64, 8.55], [3.35, 2.82, 3.6], [7.11, 2.41, 2.87], [1.84, 5.9, 8.28], [4.86, 7.71, 6.65], [5.53, 4.94, 2.09], [0.06, 5.78, 0.08], [1.58, 7.64, 5.64], [3.08, 4.35, 10.93], [7.74, 7.86, 5.32], [9.69, 5.7, 7.34]], "La": [[10.95, 9.16, 2.55], [4.33, 7.73, 10.74], [6.39, 10.42, 7.84], [9.72, 1.77, 8.51], [3.03, 0.16, 0.75], [0.17, 1.9, 2.4], [8.01, 7.63, 0.61]], "O": [[2.37, 4.42, 4.42], [5.84, 9.21, 0.99], [1.92, 10.35, 3.99], [2.47, 1.92, 2.13], [9.56, 5.22, 1.62], [3.58, 4.27, 1.93], [10.11, 0.39, 6.57], [6.37, 1.01, 1.39], [7.84, 1.68, 6.96], [1.79, 3.22, 9.81], [8.37, 9.79, 5.79], [2.62, 9.26, 10.48], [1.13, 7.14, 3.76], [8.1, 2.22, 10.21], [8.46, 5.58, 5.5], [5.76, 3.82, 5.91], [5.54, 5.96, 7.59], [5.15, 9.88, 5.93], [2.53, 10.5, 6.54], [1.24, 2.09, 4.6], [10.84, 5.78, 8.98], [4.39, 5.89, 3.56], [4.13, 2.46, 10.95], [6.66, 3.47, 1.0], [3.91, 1.27, 4.76], [10.24, 0.33, 3.99], [4.59, 10.01, 3.09], [0.75, 10.92, 1.36], [10.49, 7.56, 0.67], [10.02, 3.66, 6.82], [7.41, 4.62, 3.13], [4.05, 2.46, 7.55], [8.52, 9.82, 1.67], [6.52, 7.35, 9.9], [8.94, 2.55, 1.91], [2.08, 4.06, 7.22], [1.01, 1.78, 7.17], [1.37, 4.96, 1.36], [8.3, 2.68, 4.6], [3.21, 6.28, 6.57], [1.67, 7.84, 7.79], [4.24, 8.81, 8.3], [3.63, 4.98, 8.95], [7.15, 0.54, 3.77], [6.78, 8.22, 7.09], [0.52, 5.9, 6.31], [3.46, 8.27, 4.98], [6.9, 8.88, 3.62], [9.1, 7.25, 3.61], [9.35, 7.68, 7.08], [5.66, 0.45, 9.78], [8.66, 10.33, 8.55], [0.22, 9.16, 5.73], [5.98, 3.42, 9.19], [8.06, 5.35, 10.61], [10.36, 3.65, 10.61], [3.36, 7.51, 1.95], [7.99, 4.81, 8.0], [5.94, 7.11, 5.0], [0.29, 9.98, 8.45], [10.59, 4.34, 4.06], [6.23, 6.81, 1.95], [4.97, 5.33, 0.07], [5.31, 3.1, 3.27], [2.01, 6.18, 10.33], [2.59, 0.58, 9.27]], "Ta": [[3.75, 10.43, 4.78], [9.86, 9.53, 7.34], [5.94, 2.1, 10.54], [8.68, 3.67, 0.35], [2.42, 2.21, 8.35], [6.8, 10.26, 2.23], [9.11, 5.37, 3.52]]}}, "density": {"method": "The volume that VASP's r²SCAN+rVV10 gave after the learned potential's quench.", "known_error": "It was 4% from the measured density (root mean square) in 45 oxide glasses and dense films.", "g_per_cm3": 8.33}, "thermal_conductivity": {"method": "Calculated by the harmonic theory of Allen and Feldman, in r²SCAN+rVV10 without spin, by our plane-wave PAW DFT code. That relaxed the cell's atoms again at its volume, to 0.003 eV/Å, and found its force constants by perturbation theory, at 500 eV and Γ. They were interpolated to 4×4×4 wavevectors, with the long-ranged forces of the Born charges. A mode's diffusivity sums its couplings to the others by the heat flux, and we gave that sum's delta function a Gaussian's standard deviation of 1.1 meV, which is four spacings of the lower half of the modes. The modes have Bose–Einstein statistics, and the structure is frozen at every temperature. Anharmonicity, the long free paths of sound waves, any electrons' heat and a film's interfaces are left out.", "known_error": "It usually reads low, and it failed its check on films. For about 55 bulk oxide glasses at room temperature, it gave a median 0.8 of the measured value, and 0.65 to 1.1 for eight in ten. About a quarter of those were measured as diffusivities, which we multiplied by our own heat capacities. For 19 oxide and nitride films the median was 0.8 too, but that range was 0.5 to 1.6, and it predicted the changes between one laboratory's films no better than assuming none. In–Zn and In–Ga–Zn oxides read 0.45 to 0.75, and no oxide of Hf or Zr could be checked. Other temperatures are nearly unchecked, and the cold values can be much lower still, as Si₃N₄'s was at 100 K.", "at_300_k_w_per_m_k": 0.713, "along_x_y_and_z_at_300_k_w_per_m_k": [0.742, 0.742, 0.654], "by_temperature_w_per_m_k": {"100 K": 0.357, "150 K": 0.485, "200 K": 0.585, "250 K": 0.659, "300 K": 0.713, "400 K": 0.781, "500 K": 0.82, "600 K": 0.843}}, "dielectric_response": {"method": "Perturbation theory in r²SCAN+rVV10 by our DFT code, on a shifted 2×2×2 mesh, with the ions' part from the harmonic modes at Γ. One soft mode can dominate that part in a cell.", "known_error": "These weren't themselves checked against measurements. In 356 oxide cells both constants were a median 2% above those of a method in VASP, whose static constant erred by about 25% against measured oxides. That one was 1.6 to 1.8 times too high for five of nine films with much La or Zr, and only 0.4 to 0.6 of the four highest measured constants, those of Nb₂O₅, SrTa₂O₆, LaLuO₃ and a bismuth borate.", "electronic_dielectric_constant": 4.23, "static_dielectric_constant": 21.6, "mean_born_charges_e": {"Hf": 4.95, "La": 4.32, "O": -2.47, "Ta": 5.56}}, "run_times": ["r²SCAN+rVV10 relaxation, perturbation theory with a field and Allen–Feldman sums in our DFT code (99 atoms): 869 s on 16 vCPUs (AMD EPYC)."]}